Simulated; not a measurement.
{"formula": "Au2SbSe", "space_group": "R-3m", "property": "relaxed structure and formation energy", "method": {"name": "r²SCAN", "program": "dft", "known_error": "On compounds other than oxides and halides in our tests, it missed measured formation enthalpies by 0.06 eV per atom and volumes by 1.6% on average. Its competing phases and elements may have used any of our builds. Put on one zero, their energies agreed within 0.13 meV per atom in nine of ten, but about one magnetic run in fifty ended in another state."}, "notes": ["A learned potential took the relaxation's first steps, and DFT finished it. No distortion of lower symmetry was looked for, except any that an order of spins or orbitals brings, so the crystal may be unstable against one.", "The values with spin–orbit coupling rest on a further run, with no atom moved. All the others leave it out.", "The hull is built from a list of measured and predicted phases of these elements, in the same method. Most of those were relaxed by a learned potential and then loosely by DFT, which in a few left the potential's cell as it was.", "In our tests the cohesive energies of 22 transition metals missed by 0.4 eV per atom on average, and a compound carries its elements' errors in proportion.", "The states at the Fermi level are averaged over about 0.1 eV.", "The formation energy is relative to fcc Au, rhombohedral Sb and trigonal Se.", "Our list of phases has no other structure of this formula, so none was compared."], "values": {"formation_energy_eV_per_atom": -0.025, "energy_above_hull_meV_per_atom": 114, "cohesive_energy_eV_per_atom": 3.0, "band_gap_eV": 0.0, "states_at_fermi_level_per_eV_per_atom": 0.38, "unenhanced_sommerfeld_coefficient_mJ_per_K2_per_mol_of_atoms": 0.88, "density_g_per_cm3": 11.36, "volume_Å3_per_atom": 21.73, "magnetic_order": "none", "formation_energy_with_spin_orbit_eV_per_atom": -0.018, "band_gap_with_spin_orbit_eV": 0.0, "states_at_fermi_level_with_spin_orbit_per_eV_per_atom": 0.39, "dimensions_of_bonding": 3, "is_polar": false, "nearest_neighbours_Å": {"Au–Se": 2.77, "Au–Sb": 2.81}, "neighbours": {"Au": "3 Se at 2.77 Å and 3 Sb at 2.81 Å", "Sb": "6 Au at 2.81 Å [octahedron]", "Se": "6 Au at 2.77 Å [SeAu₆ octahedron]"}, "shortest_distances_of_other_pairs_Å": {"Au–Au": 3.91, "Sb–Sb": 3.91}, "lowest_mixture_of_other_formulas": [{"formula": "AuSbSe", "space_group": "C2/c", "share_of_atoms": 0.75, "formation_energy_eV_per_atom": -0.186, "structure_is_by_analogy": true}, {"formula": "Au", "share_of_atoms": 0.25}], "energy_above_that_mixture_meV_per_atom": 114}, "structure": {"cell": {"a": 3.912, "c": 19.676}, "sites": [["Au", "6c", 0, 0, 0.2485], ["Sb", "3a", 0, 0, 0], ["Se", "3b", 0, 0, 0.5]], "relaxed_in": "r²SCAN", "before_relaxation": {"source": "a calculated one from the Alexandria database", "space_group": "R-3m", "cell": {"a": 4.006, "c": 19.299}, "sites": [["Au", "6c", 0, 0, 0.248], ["Sb", "3a", 0, 0, 0], ["Se", "3b", 0, 0, 0.5]]}}, "notes_on_the_results": {"notes": ["Through its 3 Se, Au shares edges with 3 Au, and corners with 9 Au (Au–Se–Au 90 to 180°). That count leaves out Sb.", "No lower state came from starting with parallel or opposed spins."]}, "run_times": {"relaxation_and_ground_state": ["The learned potential PET-MAD, first guess at the structure, which DFT may not use (4 atoms): 16 s on 4 vCPUs (AMD EPYC).", "r²SCAN single point, 8 runs: from 4 s (4 atoms, 392 k-points, light settings) to 38 s (8 atoms, 196 k-points, spin-polarised, light settings) on 4 vCPUs (Intel Xeon), summing to 2.1 min.", "r²SCAN relaxation (4 atoms, 500 k-points, 5 steps): 14 s on 4 vCPUs (Intel Xeon).", "r²SCAN relaxation (4 atoms, 2,916 k-points, 5 steps): 11 s on 16 vCPUs (Intel Xeon).", "r²SCAN single point with band energies (4 atoms, 500 k-points, bands at 266 k-points): 17 s on 4 vCPUs (Intel Xeon).", "r²SCAN single point with density of states (4 atoms, 1,728 k-points): 19 s on 4 vCPUs (Intel Xeon).", "r²SCAN+SOC single point with density of states (4 atoms, 1,728 k-points): 18 s on 16 vCPUs (Intel Xeon).", "Together these used 21 vCPU-minutes."]}}